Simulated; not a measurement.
{"formula": "Mg2Ni3Sn3", "space_group": "P6_3/mcm", "property": "optical response and colour of a metal", "method": {"name": "r²SCAN", "program": "dft", "known_error": "In our tests on 21 metals, its reflectance near 633 nm missed the measured one by 4 percentage points in the median, but by 19 to 28 in copper, TiN and AuAl₂, and in an earlier test by 38 in VN."}, "notes": ["The spectrum is that of independent particles, without local fields or spin–orbit coupling. The free electrons' damping isn't calculated, but taken as 0.1 eV. The transitions between bands are smeared by 0.1 eV, and their lifetimes, which would smooth peaks and dips, are left out.", "A reflectance is a flat surface's at normal incidence, and the colour is that of its mirror reflection in daylight. They and ε are means over polarisations. The film is free-standing and has that mean ε, and the sunlight is AM1.5G. The sphere is far smaller than the wavelength, and a value for a range is a mean over photon energy.", "The lowest plasmon is taken as the first energy at which ε₁ rises through zero with an ε₂ under 2, or under 5 if that zero is sharp. The strongest peak of energy loss can lie far higher. Over 8 eV ε₁ often grazes zero, so the plasmon can be many eV wide, and another zero could have counted. Its energy hasn't been tested against measurement."], "values": {"unscreened_plasma_energy_of_free_electrons_eV": 5.13, "polarisation_of_plasmon_and_onset": "none, as they are those of the mean ε", "lowest_plasmon_eV": 14.5, "interband_onset_eV": null, "reflectance_percent": {"450 nm": 55, "550 nm": 62, "633 nm": 64, "650 nm": 63}, "permittivity_at_633_nm": {"ε1": -6.4, "ε2": 27}, "interband_ε2": {"0.5 eV": 76, "0.75 eV": 50, "1 eV": 39, "1.25 eV": 23, "1.5 eV": 18, "2 eV": 26, "3 eV": 14, "5 eV": 7.0}, "plasmonic_quality_−ε1/ε2_at_633_nm": 0.24, "colour_CIELAB": {"L*": 83, "a*": 1, "b*": 6, "C*": 6}, "sunlight_absorbed_by_an_opaque_piece_percent": 35, "daylight_through_a_10_nm_film_percent": 22, "width_of_hyperbolic_range_eV": 0.0, "absorption_of_a_small_sphere_in_water_um2_per_um3": {"400 to 700 nm": 15, "700 to 1350 nm": 5.2}, "mean_interband_ε2_from_800_to_2500_nm": 38}, "structure": {"cell": {"a": 7.568, "c": 5.601}, "sites": [["Mg", "4d", "1/3", "2/3", 0], ["Ni", "6g", 0.3707, 0, 0.25], ["Sn", "6g", 0.7148, 0, 0.25]], "relaxed_in": "r²SCAN", "starting_structure": "a calculated one from the Alexandria database"}, "ground_state": {"method": "r²SCAN", "program": "dft", "energy_above_hull_meV_per_atom": 119, "magnetic_order": "none"}, "notes_on_the_results": {"notes": ["With the transitions between bands, the lowest plasmon lies at 14.50 eV, where the mean ε₁ rises through zero and ε₂, with the free electrons' part, is 0.55.", "Up to 8 eV, the mean ε₂ of the transitions between bands has a local peak of 27 at 1.9 eV. It is already over 1 at 0.3 eV, the lowest energy that is looked at, so no onset is given. A clear window, in which it stays under 1 just above the plasmon, is looked for only where the plasmon lies under 5 eV.", "At 633 nm, depending on the polarisation, it reflects 63% across c and 67% along c, a contrast of 4 points.", "The absorption of a small sphere of it in water has no strong, clear peak between 0.5 and 5 eV, but rises to 76 μm² per μm³ by 5 eV. The sphere's plasmon needs ε₁ near −3.5 and a small ε₂.", "From 1.56 eV to 1.90 eV, ε₁ is negative for one polarisation and positive for another. But to count as hyperbolic it has to be larger in size than ε₂ in both, and no such range is 0.05 eV wide. Within that stretch it comes nearest at 1.72 eV, where ε is 5.1 + 23i across c and −12 + 21i along c."]}, "run_times": {"this_property": ["r²SCAN single point with independent-particle optics (16 atoms, 288 k-points, 230 bands, k·p interpolation between the k-points): 6.3 min on 4 vCPUs (Intel Xeon)."]}}